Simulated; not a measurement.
{"formula": "Sr2Au2Zn3", "space_group": "C2/m", "property": "relaxed structure and formation energy", "method": {"name": "r²SCAN", "program": "our DFT code", "known_error": "On alloys and other crystals with few anions or none in our tests, it missed measured formation enthalpies by 0.05 eV per atom and volumes by 1.5% on average. Its competing phases and elements may have used any of our builds. Put on one zero, their energies agreed within 0.13 meV per atom in nine of ten, but about one magnetic run in fifty ended in another state."}, "notes": ["A learned potential took the relaxation's first steps, and DFT finished it. No distortion of lower symmetry was looked for, except any that an order of spins or orbitals brings, so the crystal may be unstable against one.", "The values with spin–orbit coupling rest on a further run, with no atom moved. All the others leave it out. In our tests on six compounds, our DFT code and VASP differed by 0.01 eV per atom on average in the coupling's effect on the formation energy.", "The hull is built from a list of measured and predicted phases of these elements, in the same method. Most of those were relaxed by a learned potential and then loosely by DFT, which in a few left the potential's cell as it was.", "In our tests the cohesive energies of 22 transition metals missed by 0.4 eV per atom on average, and a compound carries its elements' errors in proportion.", "The states at the Fermi level are averaged over about 0.1 eV.", "A label such as Zn1 counts that element's sites, in the structure's order.", "The formation energy is relative to fcc Sr (ferromagnetic in r²SCAN, unlike the real metal; the moments lower that metal by about 8 meV per Sr atom), fcc Au and hcp Zn.", "Our list of phases has no other structure of this formula, so none was compared."], "structure": {"cell": {"a": 11.243, "b": 4.246, "c": 7.555, "beta": 117.31}, "sites": [["Sr", "4i", 0.3663, 0, 0.2376], ["Au", "4i", 0.36, 0, 0.7936], ["Zn", "2a", 0, 0, 0], ["Zn", "4i", 0.1492, 0, 0.4286]], "relaxed_in": "r²SCAN", "before_relaxation": {"source": "a calculated one from the Alexandria database", "space_group": "C2/m", "cell": {"a": 11.113, "b": 4.384, "c": 7.513, "beta": 116.22}, "sites": [["Sr", "4i", 0.3618, 0, 0.2361], ["Au", "4i", 0.3596, 0, 0.789], ["Zn", "2a", 0, 0, 0], ["Zn", "4i", 0.1367, 0, 0.4268]]}}, "values": {"formation_energy_eV_per_atom": -0.488, "energy_above_hull_meV_per_atom": 66, "cohesive_energy_eV_per_atom": 2.61, "band_gap_eV": 0.0, "states_at_fermi_level_per_eV_per_atom": 0.5, "unenhanced_sommerfeld_coefficient_mJ_per_K2_per_mol_of_atoms": 1.19, "density_g_per_cm3": 7.93, "volume_Å3_per_atom": 22.89, "magnetic_order": "none", "formation_energy_with_spin_orbit_eV_per_atom": -0.5, "band_gap_with_spin_orbit_eV": 0.0, "states_at_fermi_level_with_spin_orbit_per_eV_per_atom": 0.51, "dimensions_of_bonding": 3, "is_polar": false, "nearest_neighbours_Å": {"Au–Zn": 2.68, "Sr–Au": 3.19}, "neighbours": {"Sr": "4 Au (1 at 3.19, 2 at 3.24 and 1 at 3.32 Å), 8 Zn (3 at 3.36, 4 at 3.53 and 1 at 3.66 Å) and 3 Sr (1 at 3.72 and 2 at 3.95 Å)", "Au": "5 Zn (4 at 2.68 and 1 at 2.69 Å), 4 Sr (1 at 3.19, 2 at 3.24 and 1 at 3.32 Å) and 1 Au at 3.26 Å", "Zn1": "4 Au at 2.68 Å, 2 Zn at 2.88 Å and 6 Sr (4 at 3.53 and 2 at 3.66 Å) [icosahedron]", "Zn2": "3 Au (2 at 2.68 and 1 at 2.69 Å), 3 Zn (1 at 2.88 and 2 at 2.93 Å) and 5 Sr (3 at 3.36 and 2 at 3.53 Å)"}, "lowest_mixture_of_other_formulas": [{"formula": "SrAuZn", "space_group": "P-6m2", "share_of_atoms": 0.723, "formation_energy_eV_per_atom": -0.617, "structure_is_from": "Alexandria"}, {"formula": "Sr4Zn51", "space_group": "R-3", "share_of_atoms": 0.154, "formation_energy_eV_per_atom": -0.219, "structure_is_from": "the Materials Project"}, {"formula": "Sr3Au4Zn4", "space_group": "Immm", "share_of_atoms": 0.123, "formation_energy_eV_per_atom": -0.598, "structure_is_from": "OQMD"}], "energy_above_that_mixture_meV_per_atom": 66}, "notes_on_the_results": {"notes": ["No lower state came from starting with parallel spins."]}, "run_times": {"relaxation_and_ground_state": ["The learned potential PET-MAD, first guess at the structure, which DFT may not use (7 atoms): 11 s on 4 vCPUs (Intel Xeon).", "Our DFT code, r²SCAN single point, 4 runs (7 atoms): from 5 s (200 k-points, light settings) to 9 s (200 k-points, spin-polarised, light settings) on 4 vCPUs (AMD EPYC), summing to 31 s.", "Our DFT code, r²SCAN single point (7 atoms, 576 k-points): 9 s on 16 vCPUs (AMD EPYC).", "Our DFT code, r²SCAN relaxation, 2 runs (7 atoms): 10 s (240 k-points, 6 steps) and 14 s (576 k-points, 4 steps) on 16 vCPUs (AMD EPYC).", "Our DFT code, r²SCAN single point with band energies (7 atoms, 288 k-points, bands at 386 k-points): 11 s on 16 vCPUs (AMD EPYC).", "Our DFT code, r²SCAN single point with density of states (7 atoms, 108 k-points, 864-point k-mesh for the density of states): 10 s on 16 vCPUs (AMD EPYC).", "Our DFT code, r²SCAN+SOC single point with density of states (7 atoms, 108 k-points, 864-point k-mesh for the density of states): 27 s on 16 vCPUs (AMD EPYC).", "Together these used 24 vCPU-minutes."]}}